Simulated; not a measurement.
{"formula": "Zn3Ga2Al3", "space_group": "Immm", "property": "relaxed structure and formation energy", "method": {"name": "r²SCAN", "program": "dft", "known_error": "On alloys and other crystals with few anions or none in our tests, it missed measured formation enthalpies by 0.05 eV per atom and volumes by 1.5% on average. Its competing phases and elements may have used any of our builds. Put on one zero, their energies agreed within 0.13 meV per atom in nine of ten, but about one magnetic run in fifty ended in another state."}, "notes": ["The hull is built from a list of measured and predicted phases of these elements, in the same method. Most of those were relaxed by a learned potential and then loosely by DFT, which in a few left the potential's cell as it was.", "The states at the Fermi level are averaged over about 0.1 eV.", "A label such as Zn1 counts that element's sites, in the structure's order.", "The formation energy is relative to hcp Zn, α-Ga and fcc Al.", "Our list of phases has no other structure of this formula, so none was compared."], "values": {"formation_energy_eV_per_atom": 0.074, "energy_above_hull_meV_per_atom": 74, "cohesive_energy_eV_per_atom": 2.54, "band_gap_eV": 0.0, "states_at_fermi_level_per_eV_per_atom": 0.31, "unenhanced_sommerfeld_coefficient_mJ_per_K2_per_mol_of_atoms": 0.73, "density_g_per_cm3": 5.47, "volume_Å3_per_atom": 15.79, "magnetic_order": "none", "dimensions_of_bonding": 3, "is_polar": false, "nearest_neighbours_Å": {"Zn–Al": 2.74, "Zn–Zn": 2.76, "Ga–Al": 2.82}, "neighbours": {"Zn1": "4 Zn at 2.76 Å and 8 Al (4 at 2.79 and 4 at 2.82 Å) [cuboctahedron]", "Zn2": "6 Al (2 at 2.74 and 4 at 2.82 Å), 2 Zn at 2.76 Å and 4 Ga (2 at 2.87 and 2 at 2.90 Å) [cuboctahedron]", "Ga": "4 Al (2 at 2.82 and 2 at 2.83 Å), 4 Ga at 2.82 Å and 4 Zn (2 at 2.87 and 2 at 2.90 Å) [cuboctahedron]", "Al1": "8 Zn (4 at 2.74 and 4 at 2.82 Å) and 4 Al at 2.81 Å [cuboctahedron]", "Al2": "6 Zn (2 at 2.79 and 4 at 2.82 Å), 2 Al at 2.81 Å and 4 Ga (2 at 2.82 and 2 at 2.83 Å) [cuboctahedron]"}, "lowest_mixture_of_other_formulas": [{"formula": "Al", "share_of_atoms": 0.375}, {"formula": "Zn", "share_of_atoms": 0.375}, {"formula": "Ga", "share_of_atoms": 0.25}], "energy_above_that_mixture_meV_per_atom": 74}, "structure": {"cell": {"a": 3.962, "b": 4.02, "c": 15.866}, "sites": [["Zn", "2a", 0, 0, 0], ["Zn", "4j", 0.5, 0, 0.3811], ["Ga", "4i", 0, 0, 0.2506], ["Al", "2c", 0.5, 0.5, 0], ["Al", "4j", 0.5, 0, 0.124]], "relaxed_in": "r²SCAN", "before_relaxation": {"source": "a calculated one from the Alexandria database", "space_group": "C2/m", "cell": {"a": 16.083, "b": 4.022, "c": 4.196, "beta": 102.09}, "sites": [["Zn", "2a", 0, 0, 0], ["Zn", "4i", 0.1199, 0, 0.6126], ["Ga", "4i", 0.2507, 0, 0.2542], ["Al", "2d", 0, 0.5, 0.5], ["Al", "4i", 0.3768, 0, 0.8852]]}}, "notes_on_the_results": {"notes": ["DFT reaches this structure both by itself and after a learned potential has taken the relaxation's first steps. No distortion of lower symmetry was looked for, except any that an order of spins or orbitals brings, so the crystal may be unstable against one.", "The crystal's relaxation began in space group C2/m with 8 atoms in the primitive cell, and ended within 0.03 Å of the higher symmetry of space group Immm.", "No lower state came from starting with parallel spins."]}, "run_times": {"relaxation_and_ground_state": ["The learned potential PET-MAD, first guess at the structure, which DFT may not use (8 atoms): 13 s on 4 vCPUs (AMD EPYC).", "r²SCAN single point, 5 runs (8 atoms): from 9 s (243 k-points, light settings) to 16 s (243 k-points, spin-polarised, light settings) on 4 vCPUs (Intel Xeon), summing to 72 s.", "r²SCAN single point (8 atoms, 720 k-points): 7 s on 16 vCPUs (AMD EPYC).", "r²SCAN relaxation, 4 runs (8 atoms): from 10 s (320 k-points, 14 steps) to 16 s (320 k-points, 11 steps) on 16 vCPUs, summing to 53 s.", "r²SCAN relaxation (8 atoms, 128 k-points, 5 steps): 15 s on 4 vCPUs (Intel Xeon).", "r²SCAN single point with band energies (8 atoms, 360 k-points, bands at 477 k-points): 11 s on 16 vCPUs (Intel Xeon).", "Together these used 26 vCPU-minutes."]}}